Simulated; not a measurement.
{"series": "F adatoms on faces of Ag", "what_changes": "the face", "about": "These values are gathered from the members' own records, and the series may have further members that aren't given here. A pair of members is compared in the methods that have both. The methods disagree on it if two put it in opposite orders, each by more than any stated margin, and it's otherwise too close to tell if one is within that margin. Signs are counted likewise. A percentage is null where the mean size is within the margin. Agreement between methods doesn't show that they're right.", "quantities": [{"quantity": "barrier for hopping, in the easiest direction, in eV", "methods_and_checks": ["Plane-wave PAW in the DFT code. Sites and paths were searched on a learned potential that was corrected to each member's first method, and were converged in every semilocal one, while any hybrid's values are single points. A barrier for hopping is the highest saddle on the lowest route that was found from the adatom's lowest site to a copy of it, less that site's energy. On flat faces, mostly of metals, r²SCAN+rVV10's barriers have a median error of 26% against 87 measurements, which misses our mark of 20%."], "members": [{"member": "Ag(100)", "r²SCAN+rVV10": 0.195, "PBEsol": 0.129, "RPBE": 0.07}, {"member": "Ag(110)", "r²SCAN+rVV10": 0.035, "PBEsol": 0.095, "RPBE": 0.136}, {"member": "Ag(111)", "r²SCAN+rVV10": 0.133, "PBEsol": 0.115, "RPBE": 0.093}], "agreement": {"margin": 0.02, "all methods": {"on_each_member's_sign": {"agree": 3, "disagree": 0}, "on_each_pair's_order": {"agree": 0, "disagree": 3}}, "PBEsol against r²SCAN+rVV10": {"on_each_member's_sign": {"agree": 3, "disagree": 0}, "on_each_pair's_order": {"agree": 1, "disagree": 0, "too_close_to_tell": 2}, "mean_difference": -0.008, "mean_absolute_difference_as_percent_of_the_mean_size": 39.7, "mean_absolute_difference_in_changes_between_members_as_percent_of_their_mean_size": 78.8}, "RPBE against r²SCAN+rVV10": {"on_each_member's_sign": {"agree": 3, "disagree": 0}, "on_each_pair's_order": {"agree": 0, "disagree": 3}, "mean_difference": -0.0213, "mean_absolute_difference_as_percent_of_the_mean_size": 73.3, "mean_absolute_difference_in_changes_between_members_as_percent_of_their_mean_size": 141.2}}}, {"quantity": "adsorption energy, in eV", "methods_and_checks": ["Plane-wave PAW in the DFT code. Sites and paths were searched on a learned potential that was corrected to each member's first method, and were converged in every semilocal one, while any hybrid's values are single points. An adsorption energy is from the clean slab and the free atom, and is negative where the atom binds. Against 26 measured adsorption energies of metal atoms, nearly all on metals, r²SCAN+rVV10's median error is 26% (0.53 eV; always guessing the measured median gives 15%), and it binds too strongly in 21. That misses our mark of 10%."], "members": [{"member": "Ag(100)", "r²SCAN+rVV10": -3.899, "PBEsol": -3.981, "RPBE": -3.45}, {"member": "Ag(110)", "r²SCAN+rVV10": -3.83, "PBEsol": -3.958, "RPBE": -3.491}, {"member": "Ag(111)", "r²SCAN+rVV10": -3.719, "PBEsol": -3.839, "RPBE": -3.369}], "agreement": {"margin": 0.02, "all methods": {"on_each_member's_sign": {"agree": 3, "disagree": 0}, "on_each_pair's_order": {"agree": 2, "disagree": 1}}, "PBEsol against r²SCAN+rVV10": {"on_each_member's_sign": {"agree": 3, "disagree": 0}, "on_each_pair's_order": {"agree": 3, "disagree": 0}, "mean_difference": -0.11, "mean_absolute_difference_as_percent_of_the_mean_size": 2.9, "mean_absolute_difference_in_changes_between_members_as_percent_of_their_mean_size": 25.6}, "RPBE against r²SCAN+rVV10": {"on_each_member's_sign": {"agree": 3, "disagree": 0}, "on_each_pair's_order": {"agree": 2, "disagree": 1}, "mean_difference": 0.379, "mean_absolute_difference_as_percent_of_the_mean_size": 9.9, "mean_absolute_difference_in_changes_between_members_as_percent_of_their_mean_size": 61.1}}}]}